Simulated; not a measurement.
{"material": "amorphous Nb₅₁Ta₄₉ oxide", "nominal_atomic_percent": {"Nb": 14.57, "O": 71.43, "Ta": 14.0}, "how_its_cells_were_made": "The learned potential PET-MAD-S 1.6 cooled 6 melts of about 98 atoms (starting temperature 4000 to 4400 K) at 89 to 98 K/ps, with its pressure corrected to DFT's, to 45% of their starting temperature, and then to 300 K in a few ps. VASP, in r²SCAN+rVV10 without spin, then relaxed each glass's atoms and volume at 0 K. Springs kept the hot anions from pairing. So fast a quench leaves more disorder than a real glass has, and the composition may really crystallise or unmix.", "cell": "Number 6 of 6. One cell's values scatter about the glass's.", "atoms_in_the_cell": {"Nb": 15, "O": 70, "Ta": 13}, "structure": {"method": "A learned potential's quench, last relaxed in r²SCAN+rVV10 by our DFT code.", "cubic_cell_side_angstrom": 11.376, "positions_angstrom": {"Nb": [[8.02, 7.83, 0.33], [5.97, 10.85, 7.87], [9.15, 1.35, 8.89], [7.96, 4.48, 10.38], [7.07, 2.1, 5.73], [2.58, 8.35, 11.18], [2.91, 5.12, 0.65], [9.9, 0.67, 5.35], [1.13, 1.79, 7.54], [3.34, 9.54, 2.37], [3.91, 0.92, 10.06], [3.9, 6.79, 3.81], [5.92, 3.8, 2.27], [3.61, 4.05, 8.3], [10.91, 6.58, 0.17]], "O": [[9.96, 10.81, 8.79], [4.99, 8.23, 2.57], [8.77, 5.43, 8.81], [4.32, 2.62, 9.29], [2.19, 11.05, 2.77], [0.26, 1.65, 1.17], [3.47, 5.05, 10.13], [7.67, 9.47, 10.82], [3.87, 9.57, 0.45], [2.86, 8.36, 3.86], [9.17, 5.09, 4.39], [11.33, 0.33, 6.76], [9.52, 10.21, 5.85], [6.11, 1.99, 2.06], [1.8, 8.78, 1.53], [6.96, 3.54, 3.98], [11.03, 0.44, 3.87], [10.67, 3.22, 3.09], [8.84, 6.1, 11.26], [8.92, 0.89, 10.78], [2.85, 0.98, 0.03], [9.61, 3.58, 0.03], [2.03, 2.16, 5.98], [3.51, 8.11, 6.88], [5.65, 0.65, 10.92], [7.1, 4.27, 0.91], [3.47, 7.74, 9.46], [4.43, 10.7, 8.88], [4.43, 5.85, 8.01], [1.17, 4.61, 4.68], [1.82, 3.63, 8.17], [2.02, 2.48, 3.45], [6.21, 4.92, 9.86], [8.59, 1.29, 6.94], [5.97, 7.67, 8.79], [5.26, 7.83, 5.02], [6.18, 9.3, 6.89], [4.34, 4.04, 1.11], [5.95, 1.14, 7.04], [2.97, 5.9, 2.43], [5.94, 5.78, 3.46], [9.99, 7.98, 7.79], [10.07, 8.21, 0.31], [7.38, 11.28, 8.99], [4.04, 3.56, 6.54], [1.43, 8.99, 9.81], [3.41, 5.66, 5.17], [4.74, 10.95, 2.63], [10.59, 5.06, 6.63], [6.4, 7.1, 11.25], [2.26, 0.9, 8.61], [1.47, 6.69, 0.17], [10.8, 5.47, 1.65], [3.96, 6.87, 0.28], [7.53, 11.24, 1.64], [10.78, 2.13, 8.64], [1.05, 6.66, 7.87], [7.5, 3.79, 6.3], [7.82, 7.22, 4.64], [1.36, 4.03, 0.59], [10.61, 2.5, 5.7], [5.7, 1.33, 4.61], [1.0, 9.4, 7.17], [8.27, 1.18, 4.44], [7.79, 8.09, 2.11], [8.06, 2.87, 9.35], [6.95, 10.07, 4.05], [6.45, 6.04, 6.4], [11.09, 5.78, 9.85], [4.31, 3.6, 3.7]], "Ta": [[10.75, 4.16, 4.87], [10.54, 9.81, 7.39], [5.02, 6.48, 9.98], [1.05, 1.12, 2.77], [7.32, 5.29, 4.87], [2.94, 3.68, 4.88], [2.07, 8.13, 8.1], [10.98, 3.51, 1.24], [6.65, 8.29, 3.68], [10.39, 6.14, 8.12], [7.38, 11.29, 11.17], [5.32, 7.42, 7.0], [6.3, 0.34, 3.12]]}}, "density": {"method": "The volume that VASP's r²SCAN+rVV10 gave after the learned potential's quench.", "known_error": "It was 4% from the measured density (root mean square) in 45 oxide glasses and dense films.", "g_per_cm3": 5.49}, "thermal_conductivity": {"method": "Calculated by the harmonic theory of Allen and Feldman, in r²SCAN+rVV10 without spin, by our plane-wave PAW DFT code. That relaxed the cell's atoms again at its volume, to 0.003 eV/Å, and found its force constants by perturbation theory, at 500 eV and Γ. They were interpolated to 4×4×4 wavevectors, with the long-ranged forces of the Born charges. A mode's diffusivity sums its couplings to the others by the heat flux, and we gave that sum's delta function a Gaussian's standard deviation of 1.1 meV, which is four spacings of the lower half of the modes. The modes have Bose–Einstein statistics, and the structure is frozen at every temperature. Anharmonicity, the long free paths of sound waves, any electrons' heat and a film's interfaces are left out.", "known_error": "It usually reads low, and it failed its check on films. For about 55 bulk oxide glasses at room temperature, it gave a median 0.8 of the measured value, and 0.65 to 1.1 for eight in ten. About a quarter of those were measured as diffusivities, which we multiplied by our own heat capacities. For 19 oxide and nitride films the median was 0.8 too, but that range was 0.5 to 1.6, and it predicted the changes between one laboratory's films no better than assuming none. In–Zn and In–Ga–Zn oxides read 0.45 to 0.75, and no oxide of Hf or Zr could be checked. Other temperatures are nearly unchecked, and the cold values can be much lower still, as Si₃N₄'s was at 100 K.", "cautions": ["Some of these results are doubtful; see the notes after them."], "at_300_k_w_per_m_k": 0.652, "along_x_y_and_z_at_300_k_w_per_m_k": [0.673, 0.657, 0.625], "by_temperature_w_per_m_k": {"100 K": 0.355, "150 K": 0.47, "200 K": 0.551, "250 K": 0.609, "300 K": 0.652, "400 K": 0.708, "500 K": 0.741, "600 K": 0.761}, "notes_on_the_results": {"cautions": ["In this cell, some interpolated modes away from Γ are imaginary, and are left out."]}}, "dielectric_response": {"method": "Perturbation theory in r²SCAN+rVV10 by our DFT code, on a shifted 2×2×2 mesh, with the ions' part from the harmonic modes at Γ. One soft mode can dominate that part in a cell.", "known_error": "These weren't themselves checked against measurements. In 356 oxide cells both constants were a median 2% above those of a method in VASP, whose static constant erred by about 25% against measured oxides. That one was 1.6 to 1.8 times too high for five of nine films with much La or Zr, and only 0.4 to 0.6 of the four highest measured constants, those of Nb₂O₅, SrTa₂O₆, LaLuO₃ and a bismuth borate.", "electronic_dielectric_constant": 4.21, "static_dielectric_constant": 20.5, "mean_born_charges_e": {"Nb": 6.04, "O": -2.44, "Ta": 6.19}}, "run_times": ["r²SCAN+rVV10 relaxation, perturbation theory with a field and Allen–Feldman sums in our DFT code (98 atoms): 592 s on 16 vCPUs (AMD EPYC)."]}